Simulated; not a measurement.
{"material": "amorphous SiO₂/largely crystalline HfO₂ with an oxide layer of Dy, at 3.6×10¹⁴ cations/cm²", "family": "thinner and thicker dipole layers between amorphous silica and largely crystalline hafnia", "design": {"dopant": "Dy", "codopant": null, "share": 50, "cations": 4}, "added_cations_1e14_per_cm2": {"Dy": 3.63}, "method": "Learned potentials made this structure. NEP89 quenched the two films, and PET-MAD relaxed them, and then, with every mass set to 25 u, melted the middle of the stack at 5000 K, held it at 3200 K for 4.5 ps, cooled it to 1400 K in 9 ps and then to 100 K, and relaxed it. r²SCAN in our DFT code at 500 eV (PAW, Γ point, dipole correction) then relaxed it for up to 12 steps, towards 0.12 eV/Å. Atoms tagged 0 stayed where the potentials put them, and those tagged 2 moved as one body. The undoped stacks' and crystalline oxides' values were calculated beforehand in our DFT code, with the same PAW files. A threshold shift is the vacuum step of a blank, which is the same stack with a layer of HfO₂, less this stack's. The learned potential is poor for open 4f shells, so it melted Y in place of Dy, and only the DFT relaxation tells the two apart. There Dy is trivalent, with its 4f electrons held in the core, so their levels are left out of the gap. The blank's layer has as many cations as this one. What HSE06 adds to the blank is taken from a blank with eight. No cell was tested for whether bonds still join the silica to the hafnia.", "check_against_measurements": "At this dose the method failed its check. With La, Al and Y, mean shifts from the blank were 0.165 V off, where predicting no shift gives 0.166, though the three came out in the measured order. From the stack with no layer, which wasn't the check's zero, they were 0.05 V off. The measured values were interpolated or scaled from other doses, and the other elements and quantities are unchecked at this one. Measured with Dy alone, in other stacks: about −0.25 V from a 1 nm cap, of which an unknown share reached the interface (Van Elshocht et al., Journal of Vacuum Science and Technology B 27, 209, 2009).", "limits": "There is no silicon channel, gate metal or fixed charge, and the layer was put at the interface by hand. The potentials have no explicit long-range electrostatics. PET-MAD's energies favour large dipoles more than r²SCAN's do, so it probably exaggerates differences between layers. The slab's free faces can set its gap. The melt's height is fixed by an assumed volume for each oxide, which the added thickness mostly repeats.", "note": "This is one small glass. Its step scatters from glass to glass by 0.6 to 1.2 V, depending on the layer, so only the mean of many is a prediction. A state's shares are as our DFT code divides it among the atoms, and another division would give other shares.", "caution": "Some of these results are doubtful; see the notes after them.", "zero_of_the_shifts": "The blank only adds HfO₂ to HfO₂, which should shift nothing, yet its vacuum step lies 0.21 ± 0.05 V from that of the stack with no layer, for an unknown cause. So the zero of these shifts is unsure by about that much, and those from the blank were mostly more negative than the measured ones. This layer's mean shift is negative from the blank and positive from the stack with no layer, so the calculation doesn't show which way it moves a threshold.", "threshold_shift_of_all_cells_V": {"mean": -0.096, "standard_error": 0.072, "cells": 127, "mean_from_the_stack_with_no_layer": 0.116}, "r2SCAN": {"vacuum_step_hafnia_less_silica_eV": -0.704, "slab_gap_eV": 4.426, "highest_filled_state_shares": {"O": 0.94, "Si": 0.0, "Hf": 0.05, "Dy": 0.0}, "lowest_empty_state_shares": {"O": 0.39, "Si": 0.0, "Hf": 0.6, "Dy": 0.0}, "threshold_shift_V": -1.181, "largest_force_left_eV_per_angstrom": 0.11, "dopants": {"Dy": {"effective_coordination_number": 5.26, "oxygen_bond_angstrom": 2.268, "share_of_its_oxygens_on_Si": 0.84, "share_of_its_oxygens_on_Hf": 0.42}}, "Si_O_Si_bridges": 40, "oxygens_on_one_Si": 16, "O_O_bonds": 0}, "structure_from_the_learned_potentials": {"cell_angstrom": [10.5, 10.5, 29.0], "elements": "O O Si O Si Si Si O O O O Si O O O O O O O Si O Si O Si O Si Si O O Si O Si O O O O O Si O O Si O Si Si O O Si O O O O Si Si O O O Si O Si O O O O O O O O Si O Si Si O Hf O O Hf O Hf O O Hf O Hf O O O O O Hf Hf O O Hf O O O O Hf O O Hf O O O O O O O Hf Hf O O O O Hf O Hf O Hf Hf O O Hf Hf Hf O O Hf O O Hf O Hf O O O O Hf O Hf O O O O O O Dy Dy O O Dy O O Dy", "tags": "0111000110110110100101010110110110111100010001011111101100011000100111012211111112222121122112112121121111221221212222211222112122222111221121211111111111", "positions_angstrom": [[1.367, 3.552, 9.454], [1.247, 5.055, 11.721], [6.965, 4.743, 9.926], [4.523, 1.535, 12.245], [2.68, 0.043, 7.659], [1.785, 3.06, 7.958], [7.221, 2.867, 6.342], [4.844, 9.56, 13.207], [9.124, 9.764, 11.487], [1.906, 1.447, 7.891], [7.085, 8.14, 11.331], [4.055, 8.223, 12.731], [5.672, 4.278, 9.046], [10.13, 4.15, 17.71], [5.175, 7.012, 12.777], [3.459, 10.0, 9.005], [2.482, 0.657, 13.549], [0.466, 3.497, 7.032], [2.461, 7.602, 8.984], [1.172, 10.281, 13.926], [6.526, 1.433, 5.941], [0.092, 6.091, 12.288], [8.234, 2.994, 7.695], [7.58, 9.63, 10.996], [9.153, 5.465, 6.965], [6.678, 6.819, 12.146], [6.684, 8.83, 16.307], [6.089, 9.77, 7.175], [6.87, 0.214, 12.034], [5.5, 0.513, 12.991], [8.081, 5.749, 9.283], [0.061, 8.956, 11.287], [0.987, 9.369, 12.533], [5.876, 3.805, 6.555], [8.402, 9.495, 19.967], [10.373, 7.349, 11.281], [6.383, 5.589, 11.171], [1.192, 3.562, 11.041], [10.291, 7.312, 8.278], [7.688, 7.738, 7.753], [4.943, 3.433, 7.866], [7.282, 9.028, 17.828], [8.811, 6.591, 8.086], [9.366, 3.856, 6.812], [3.839, 0.305, 6.511], [3.689, 8.398, 11.155], [5.399, 0.698, 6.908], [2.291, 2.572, 11.628], [9.232, 5.196, 12.057], [8.519, 2.989, 13.211], [3.075, 7.637, 13.831], [8.306, 3.638, 14.725], [8.905, 3.65, 11.759], [5.242, 8.067, 8.965], [7.737, 3.496, 10.655], [10.148, 9.323, 17.848], [3.756, 8.474, 9.536], [8.5, 3.417, 5.423], [6.584, 8.789, 8.343], [3.231, 3.128, 14.014], [0.197, 6.691, 13.774], [1.533, 9.385, 7.362], [3.312, 3.668, 7.656], [7.314, 9.8, 9.392], [6.112, 1.21, 14.312], [0.505, 9.265, 9.755], [5.182, 1.82, 8.098], [0.024, 5.018, 16.45], [10.355, 0.661, 14.023], [3.094, 2.002, 12.895], [1.046, 8.33, 8.541], [1.326, 9.44, 15.34], [8.409, 9.658, 22.043], [4.911, 0.593, 23.57], [4.859, 4.206, 19.88], [3.07, 8.188, 19.393], [1.53, 6.975, 18.993], [6.079, 2.588, 16.115], [4.975, 1.672, 19.511], [6.386, 3.921, 17.74], [8.553, 0.217, 18.394], [10.157, 5.526, 21.761], [1.405, 4.407, 22.047], [3.159, 0.27, 21.758], [3.158, 5.517, 21.752], [8.534, 6.98, 19.36], [10.159, 0.275, 21.75], [10.322, 1.319, 18.287], [2.792, 3.157, 15.973], [6.659, 6.993, 23.143], [1.407, 0.592, 23.571], [9.356, 4.752, 15.239], [4.714, 5.18, 17.914], [1.404, 3.034, 23.521], [1.56, 1.65, 16.16], [1.498, 4.79, 15.81], [4.904, 3.035, 23.525], [6.674, 2.825, 19.448], [3.157, 2.991, 21.565], [7.892, 9.333, 15.269], [4.612, 0.238, 18.02], [8.406, 5.846, 23.577], [10.395, 6.648, 16.575], [5.086, 6.889, 19.035], [1.362, 3.692, 19.965], [2.944, 9.269, 17.692], [10.158, 8.248, 21.564], [6.658, 8.247, 21.56], [6.832, 7.911, 19.497], [10.159, 6.996, 23.149], [4.908, 5.844, 23.566], [5.3, 9.595, 16.39], [10.159, 2.999, 21.563], [1.429, 9.348, 19.96], [3.159, 6.99, 23.14], [3.158, 8.243, 21.556], [10.16, 1.742, 23.145], [6.66, 0.274, 21.753], [6.659, 1.74, 23.148], [1.304, 0.15, 17.388], [8.337, 4.144, 19.955], [8.41, 0.592, 23.571], [1.408, 9.657, 22.042], [3.159, 1.74, 23.149], [9.988, 3.082, 19.392], [4.327, 1.727, 16.588], [8.408, 8.287, 23.516], [3.192, 2.808, 19.529], [4.908, 8.285, 23.514], [8.41, 3.034, 23.518], [4.908, 4.402, 22.046], [6.659, 5.522, 21.755], [8.409, 4.409, 22.048], [4.69, 4.178, 15.946], [3.097, 4.0, 17.926], [3.924, 6.505, 16.514], [1.41, 8.286, 23.515], [4.91, 9.656, 22.042], [4.901, 9.425, 19.734], [10.32, 7.978, 19.37], [1.41, 5.845, 23.572], [10.234, 2.888, 11.3], [6.653, 2.995, 21.567], [6.756, 1.234, 17.697], [6.814, 4.21, 14.8], [8.338, 1.685, 19.714], [8.896, 7.203, 15.025], [5.363, 5.977, 14.849], [2.685, 1.095, 18.604], [8.222, 2.285, 15.616], [2.033, 7.277, 15.685], [6.731, 7.208, 16.04], [7.501, 6.593, 13.485], [8.327, 0.658, 14.03]]}, "structure_after_r2SCAN": {"cell_angstrom": [10.5, 10.5, 29.0], "elements": "O O Si O Si Si Si O O O O Si O O O O O O O Si O Si O Si O Si Si O O Si O Si O O O O O Si O O Si O Si Si O O Si O O O O Si Si O O O Si O Si O O O O O O O O Si O Si Si O Hf O O Hf O Hf O O Hf O Hf O O O O O Hf Hf O O Hf O O O O Hf O O Hf O O O O O O O Hf Hf O O O O Hf O Hf O Hf Hf O O Hf Hf Hf O O Hf O O Hf O Hf O O O O Hf O Hf O O O O O O Dy Dy O O Dy O O Dy", "tags": "0111000110110110100101010110110110111100010001011111101100011000100111012211111112222121122112112121121111221221212222211222112122222111221121211111111111", "positions_angstrom": [[1.367, 3.552, 9.454], [1.221, 4.873, 11.78], [6.975, 4.715, 9.908], [4.43, 1.307, 12.098], [2.68, 0.043, 7.659], [1.785, 3.06, 7.958], [7.221, 2.867, 6.342], [4.9, 9.4, 13.18], [9.072, 9.529, 11.484], [1.906, 1.447, 7.891], [6.912, 8.08, 11.243], [4.014, 8.123, 12.714], [5.672, 4.278, 9.046], [9.982, 3.89, 17.529], [5.089, 6.87, 12.726], [3.459, 10.0, 9.005], [2.451, 0.417, 13.489], [0.466, 3.497, 7.032], [2.461, 7.602, 8.984], [1.065, 10.138, 13.828], [6.526, 1.433, 5.941], [0.064, 5.957, 12.252], [8.234, 2.994, 7.695], [7.539, 9.53, 10.98], [9.153, 5.465, 6.965], [6.608, 6.758, 12.111], [6.494, 8.665, 16.131], [6.089, 9.77, 7.175], [6.864, 0.139, 12.001], [5.45, 0.377, 12.898], [8.081, 5.749, 9.283], [0.034, 8.799, 11.24], [0.947, 9.177, 12.486], [5.876, 3.805, 6.555], [8.209, 9.151, 19.774], [10.424, 7.183, 11.177], [6.372, 5.502, 11.162], [1.14, 3.417, 11.029], [10.291, 7.312, 8.278], [7.688, 7.738, 7.753], [4.943, 3.433, 7.866], [6.966, 8.837, 17.696], [8.811, 6.591, 8.086], [9.366, 3.856, 6.812], [3.839, 0.305, 6.511], [3.666, 8.376, 11.144], [5.399, 0.698, 6.908], [2.167, 2.309, 11.528], [9.202, 5.077, 12.003], [8.41, 2.871, 13.118], [3.011, 7.571, 13.805], [8.159, 3.532, 14.621], [8.854, 3.54, 11.693], [5.242, 8.067, 8.965], [7.712, 3.42, 10.562], [9.894, 9.028, 17.634], [3.756, 8.474, 9.536], [8.5, 3.417, 5.423], [6.584, 8.789, 8.343], [3.131, 2.91, 13.865], [0.132, 6.598, 13.721], [1.533, 9.385, 7.362], [3.312, 3.668, 7.656], [7.314, 9.8, 9.392], [6.006, 1.121, 14.207], [0.505, 9.265, 9.755], [5.182, 1.82, 8.098], [-0.1, 4.821, 16.323], [10.288, 0.583, 13.798], [3.008, 1.759, 12.777], [1.046, 8.33, 8.541], [1.066, 9.27, 15.228], [8.171, 9.304, 21.841], [4.673, 0.24, 23.368], [4.622, 3.867, 19.702], [2.823, 7.891, 19.205], [1.31, 6.652, 18.851], [5.909, 2.391, 15.967], [4.768, 1.353, 19.289], [6.198, 3.689, 17.608], [8.331, -0.069, 18.232], [9.918, 5.172, 21.56], [1.166, 4.053, 21.845], [2.921, -0.084, 21.557], [2.919, 5.164, 21.55], [8.289, 6.676, 19.058], [9.921, -0.079, 21.549], [10.087, 1.042, 18.077], [2.614, 2.906, 15.808], [6.421, 6.64, 22.942], [1.169, 0.238, 23.37], [9.213, 4.648, 15.118], [4.504, 4.874, 17.782], [1.166, 2.68, 23.319], [1.385, 1.402, 16.017], [1.357, 4.58, 15.657], [4.666, 2.682, 23.323], [6.471, 2.508, 19.262], [2.918, 2.638, 21.363], [7.768, 9.252, 15.216], [4.388, -0.064, 17.805], [8.168, 5.492, 23.376], [10.297, 6.443, 16.52], [4.874, 6.575, 18.896], [1.144, 3.348, 19.767], [2.688, 8.914, 17.437], [9.919, 7.895, 21.362], [6.42, 7.893, 21.359], [6.603, 7.604, 19.301], [9.92, 6.642, 22.948], [4.67, 5.49, 23.364], [5.074, 9.366, 16.132], [9.921, 2.645, 21.362], [1.185, 9.052, 19.734], [2.921, 6.637, 22.938], [2.92, 7.889, 21.354], [9.921, 1.388, 22.943], [6.422, -0.079, 21.552], [6.421, 1.386, 22.947], [1.069, -0.128, 17.214], [8.117, 3.829, 19.746], [8.171, 0.238, 23.369], [1.17, 9.303, 21.841], [2.92, 1.387, 22.947], [9.773, 2.788, 19.191], [4.157, 1.504, 16.427], [8.169, 7.934, 23.315], [2.978, 2.473, 19.337], [4.669, 7.932, 23.312], [8.172, 2.68, 23.317], [4.669, 4.049, 21.844], [6.421, 5.168, 21.553], [8.17, 4.055, 21.847], [4.515, 3.961, 15.81], [2.886, 3.695, 17.757], [3.785, 6.274, 16.399], [1.172, 7.932, 23.314], [4.671, 9.303, 21.841], [4.63, 9.12, 19.52], [10.073, 7.661, 19.152], [1.172, 5.491, 23.371], [10.166, 2.766, 11.216], [6.415, 2.642, 21.366], [6.594, 1.009, 17.492], [6.666, 4.086, 14.676], [8.127, 1.361, 19.567], [8.847, 7.137, 14.991], [5.204, 5.798, 14.762], [2.492, 0.747, 18.408], [8.097, 2.176, 15.51], [1.931, 7.147, 15.64], [6.614, 7.056, 15.867], [7.511, 6.585, 13.389], [8.252, 0.56, 13.99]]}, "notes_on_the_results": {"known_limit": "Where our DFT code holds a lanthanide's 4f shell in the core, it uses pslibrary's PAW files with an added f projector. That projector was set by agreement with VASP, so a repeat in VASP isn't wholly independent. "}, "run_times": ["melt and quench of 2 cells with the learned potential PET-MAD, 64 runs (154 atoms): 2,453 to 8,651 s each on 4 vCPUs (AMD EPYC, Intel Xeon).", "r²SCAN relaxation in our DFT code, 128 runs (154 atoms): 119 to 1,497 s each on 16 vCPUs (AMD EPYC, Intel Xeon).", "HSE06 single point in our DFT code, 4 runs (154 atoms): 420 to 805 s each on 16 vCPUs (AMD EPYC, Intel Xeon)."]}